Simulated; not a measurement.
{"formula": "Zr3Pd3Sb4", "space_group": "I-43d", "property": "electric field gradients and quadrupole couplings", "method": {"name": "r²SCAN", "program": "dft", "known_error": "In our tests on 74 crystals, 83 quadrupole couplings of various elements lay typically 10% from the measured ones, and within 25% four times in five, though small ones can be far off."}, "notes": ["The gradients are for atoms at rest. Vzz is the tensor's principal value of largest size. A coupling is the size of eQVzz/h, for the isotope's tabulated quadrupole moment Q (Stone, IAEA, INDC(NDS)-0833, 2021).", "Spin–orbit coupling is left out, which can move the gradients at and beside Sb. In our tests it moved some heavy elements' by next to nothing, and Bi's in Bi₂Se₃ by over half."], "caution": "The crystal's structure or ground state is in some doubt; see the notes after the results.", "values": {"sites": {"Zr": {"Vzz_1e21_V_per_m2": 2.15, "asymmetry": 0.0, "isotope": "91Zr", "quadrupole_coupling_size_MHz": 9.15, "highest_NQR_line_MHz": 2.74}, "Pd": {"Vzz_1e21_V_per_m2": null}, "Sb": {"Vzz_1e21_V_per_m2": -11.6, "asymmetry": 0.0, "Vzz_axis": "along ⟨111⟩", "isotope": "121Sb", "quadrupole_coupling_size_MHz": 152, "highest_NQR_line_MHz": 45.6}}}, "structure": {"cell": {"a": 9.419}, "sites": [["Zr", "12a", 0.375, 0, 0.25], ["Pd", "12b", 0.875, 0, 0.25], ["Sb", "16c", 0.089, 0.089, 0.089]], "relaxed_in": "r²SCAN", "starting_structure": "a calculated one from the Alexandria database"}, "ground_state": {"method": "r²SCAN", "program": "dft", "energy_above_hull_meV_per_atom": 58, "magnetic_order": "none"}, "notes_on_the_results": {"notes": ["In 10²¹ V/m², Vzz comes out as +2.21 (asymmetry 0.00) at Pd. That isn't given as a value, since it's what is left of large parts that cancel, on which our codes have disagreed.", "Among the atoms of Sb, Vzz lies along 4 different directions.", "By Löwdin's projections, Sb's p orbital along the axis of Vzz holds 1.32 electrons, and the two across it 1.18 each on average. These counts move charge from anions to cations, so they compare only between sites with like neighbours, and to about 0.03 electron. In our tests an imbalance of under 0.2 electron followed the gradient poorly.", "The remaining notes are on the crystal's structure and ground state.", "Without spin–orbit coupling, a narrow gap in r²SCAN of a compound of Sb, Te, Hg or Tl can be too wide as well as too narrow."]}, "run_times": {"this_property": ["r²SCAN single point with electric field gradients (20 atoms, 5×5×5 k-mesh): 28 s on 4 vCPUs (AMD EPYC).", "r²SCAN single point (20 atoms, 5×5×5 k-mesh): 38 s on 4 vCPUs (AMD EPYC).", "Together these used 4.4 vCPU-minutes."]}}